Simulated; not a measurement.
{"formula": "NaNpCl6", "space_group": "C2/m", "property": "effective masses", "method": {"name": "r²SCAN+rVV10 without spin–orbit coupling or phonons, as the bare bands' conductivity masses, averaged over each edge's carriers at 300 K", "program": "The DFT code and BoltzTraP2 26.3.1"}, "notes": ["A carrier's mass is the harmonic mean over directions.", "The distance to the next band is the least at one k-point, among the states within 0.1 eV of the edge.", "A density-of-states mass is that of one band with both spins which would hold as many carriers.", "The moments are held in their order, which a real crystal may have lost at 300 K. Another order, even of nearly the same energy, can halve or double a heavy mass.", "In reality an actinide's 5f bands are much changed by spin–orbit coupling and by correlation, which are left out, so the figures for any edge that is made of them are only a rough guide.", "Coordinates of k are in the reciprocal axes of the conventional cell.", "The remaining notes are on the crystal's structure and ground state.", "A partly filled 5f shell has several states in r²SCAN, and a calculation can end in one that is up to 0.1 eV per atom above the lowest, with another gap and another ranking of the magnetic orders.", "The ground state's moments on neptunium are the spins alone, without the orbital moments that spin–orbit coupling brings. The real moments on neptunium, and their order, may be quite different, or they may vanish.", "r²SCAN puts the filled 5f levels of neptunium too high and the empty ones too low, so the real gap may be much wider than r²SCAN's, as it was by 1.5 to 2 eV in our tests of three dioxides.", "With spin–orbit coupling a gap in r²SCAN+rVV10 is usually too narrow, so it needn't be nearer the real one than the gap without.", "r²SCAN+rVV10 can choose the wrong magnetic order, or give one to a crystal that really has none."], "caution": "Some of these results are doubtful; see the notes after them.", "values": {"electron_mass_mₑ": 8.3, "electron_masses_by_direction_mₑ": {"normal to the ab plane": 5.6, "along a": 10, "along b": 12}, "electron_mass_within_layers_mₑ": 7.3, "electron_density_of_states_mass_mₑ": 5.2, "effective_density_of_conduction_states_at_300_K_per_cm3": 2.9e+20, "conduction_bottom_at": "zone-boundary point k = (0, 0, 0.5)", "distance_to_the_next_conduction_band_of_its_spin_eV": 0.01, "distance_to_the_conduction_bottom_of_the_other_spin_eV": 0.75, "hole_mass_mₑ": 6.7, "hole_masses_by_direction_mₑ": {"along c": 3.9, "along b": 7.0, "normal to the bc plane": 23}, "hole_mass_within_layers_mₑ": 6.6, "hole_density_of_states_mass_mₑ": 3.7, "effective_density_of_valence_states_at_300_K_per_cm3": 1.8e+20, "valence_top_at": "zone-boundary point k = (0, 1, 0.5)", "distance_to_the_next_valence_band_of_its_spin_eV": 0.36, "distance_to_the_valence_top_of_the_other_spin_eV": 0.89}, "structure": {"cell": {"a": 6.65, "b": 10.794, "c": 6.542, "beta": 106.35}, "sites": [["Na", "2a", 0, 0, 0], ["Np", "2d", 0, 0.5, 0.5], ["Cl", "4i", 0.2465, 0, 0.7213], ["Cl", "8j", 0.2141, 0.3372, 0.743]], "relaxed_in": "r²SCAN+rVV10", "starting_structure": "a calculated one from the Alexandria database"}, "ground_state": {"method": "r²SCAN+rVV10", "program": "dft", "energy_above_hull_meV_per_atom": 23, "magnetic_order": "ferromagnetic", "kind_of_order_is_decided_in_this_method": false}, "notes_on_the_results": {"notes": ["HSE06 puts the valence top at zone-boundary point k = (0, 0, 0.5), so the holes' masses may differ from these.", "The gap of these bands, 0.90 eV, is well under HSE06's, 2.38, so their edges may be other states than the real ones, or have other shapes.", "The remaining notes are on the crystal's structure and ground state.", "The magnetic order is undecided, since the states that were compared may fill their orbitals differently."], "on_the_method": {"known_error": "We have no test on magnets or on bands as narrow as its electrons' and holes', whose masses depend strongly on the functional, and whose real carriers often hop as small polarons."}}, "run_times": {"this_property": ["r²SCAN+rVV10 single point with band energies, 5 runs (8 atoms, 192 k-points, spin-polarised): from 38 s (bands at 58 k-points) to 50 s (bands at 320 k-points) on 16 vCPUs (AMD EPYC), summing to 3.8 min.", "BoltzTraP2, band interpolation and Boltzmann transport (8 atoms, 6 bands, 395 irreducible k-points): 8 s on 4 vCPUs (AMD EPYC).", "Together these used 61 vCPU-minutes."]}}